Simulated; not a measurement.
{"material": "amorphous HfMgO₃ on 4H-SiC", "family": "amorphous insulators on GaN and silicon carbide", "design": {"channel": "4H-SiC", "host": "Hf", "guest": "Mg", "share": 0.5, "nitrogen": 0}, "what": "one cell of amorphous HfMgO₃", "formula": "Hf22Mg22O66", "method": "Quenched from the melt with the learned potential PET-MAD, which also gave the vibrations, and relaxed with its cell in r²SCAN (our DFT code). The gap with vibrations is from one snapshot, so its difference from the gap at rest is noisy. A gap is at Γ. It passes over one filled level for every 20 anions, and up to as many empty ones that are spread over fewer than ten atoms. The optical permittivity is from r²SCAN in VASP.", "check_against_measurements": {"summary": "Barriers for holes were compared with 18 photoemission values from three groups, mostly of simple oxides on GaN. A change of insulator within one group's values was 0.63 eV off, against 1.03 eV for predicting no change, but among the metal oxides alone it was hardly better than predicting no change. Barriers for electrons failed the same check (1.6 eV off, no better than no change), and oxynitrides, the interface's own dipole and the other properties are unchecked.", "properties": {"barrier for holes": {"bar": "missed, with an error in a change of 0.63 eV, where 0.5 was allowed and predicting no change gives 1.03", "least_change_taken_as_resolved": "0.65 eV"}}, "failed": {"barrier for electrons": "an error in a change of 1.63 eV, against a bar of 0.50 and 1.60 for predicting no change"}}, "known_limit": "Against 12 measured cases on GaN and SiC, ten of this method's conduction edges were within about 0.8 eV, as often high as low. MgO's was about 3 eV too low, and that of an oxide of Al and Ti 1.5 eV too high. So a change in the barrier for electrons between insulators was no better than predicting none.", "caveats": ["By our own rule, a cell is partly crystallised if its cations' strongest Bragg peak is over half a perfect crystal's. Glassy ones have 0.15 to 0.4 of it, and some lie between.", "The hybrid's gaps of these glasses can miss those of real films by about 2 eV either way. Silica's is 9.9 eV against a measured 8.9 (Afanas'ev and Stesmans, 2000), and MgO's barriers on GaN are 2.3 eV for holes and 0.1 for electrons, against a measured 1.2 and 2.8 (Supardan and colleagues, 2019)."], "quench_ps": 14.1, "partly_crystallised": false, "density_g_cm3": 6.785, "optical_permittivity_zz": 3.574, "gap_ev": {"r2scan": 4.531, "hse06": 5.53, "dielectric_dependent_pbe0": 6.549, "dielectric_dependent_pbe0_with_vibrations": 6.307}, "cations": {"Hf": {"anions_around": 6.091, "median_bond_angstrom": 2.091}, "Mg": {"anions_around": 4.864, "median_bond_angstrom": 2.038}}, "largest_force_left_ev_angstrom": 0.461, "structure_from_learned_potential": {"lattice_angstrom": [[11.068, 0.0, 0.0], [0.0, 11.068, 0.0], [0.0, 0.0, 11.068]], "sites_fractional": [["O", 0.1862, 0.0045, 0.6622], ["Mg", 0.2705, 0.9685, 0.8218], ["O", 0.437, 0.6698, 0.9219], ["O", 0.3867, 0.879, 0.4621], ["O", 0.3663, 0.3672, 0.8204], ["Mg", 0.3232, 0.0253, 0.5428], ["Mg", 0.0208, 0.3793, 0.2832], ["Mg", 0.7392, 0.9829, 0.9281], ["Hf", 0.5468, 0.7809, 0.4559], ["O", 0.712, 0.3744, 0.1214], ["Hf", 0.2626, 0.5401, 0.2039], ["O", 0.6779, 0.6319, 0.4562], ["O", 0.1187, 0.6322, 0.9296], ["O", 0.6044, 0.684, 0.0915], ["O", 0.5687, 0.9019, 0.9262], ["O", 0.4076, 0.3464, 0.4979], ["Hf", 0.2173, 0.4306, 0.7171], ["O", 0.1729, 0.7706, 0.537], ["Mg", 0.19, 0.8626, 0.1104], ["O", 0.2652, 0.132, 0.403], ["Hf", 0.7995, 0.2285, 0.179], ["Hf", 0.303, 0.2717, 0.0092], ["Hf", 0.0068, 0.1576, 0.9769], ["O", 0.0293, 0.7772, 0.0944], ["O", 0.6222, 0.4804, 0.9156], ["O", 0.4613, 0.978, 0.1408], ["O", 0.9565, 0.5286, 0.3811], ["Hf", 0.564, 0.2364, 0.4897], ["O", 0.615, 0.3727, 0.3772], ["O", 0.0621, 0.2273, 0.3967], ["Mg", 0.7133, 0.7462, 0.218], ["Hf", 0.9149, 0.9239, 0.132], ["O", 0.4733, 0.3264, 0.0406], ["O", 0.5674, 0.8298, 0.2824], ["O", 0.7644, 0.102, 0.3108], ["Mg", 0.3662, 0.0568, 0.2737], ["O", 0.3672, 0.8264, 0.7472], ["Hf", 0.4683, 0.2231, 0.7583], ["O", 0.463, 0.1138, 0.6152], ["O", 0.1218, 0.8333, 0.8114], ["Hf", 0.1241, 0.1103, 0.2579], ["O", 0.7988, 0.5871, 0.2127], ["O", 0.0579, 0.4425, 0.7831], ["O", 0.7323, 0.8666, 0.4823], ["Mg", 0.5431, 0.3618, 0.2025], ["Hf", 0.975, 0.6389, 0.2322], ["Hf", 0.4667, 0.7948, 0.0874], ["Hf", 0.6207, 0.0132, 0.2401], ["O", 0.841, 0.1098, 0.0364], ["O", 0.7964, 0.3284, 0.8479], ["O", 0.428, 0.4908, 0.2504], ["Mg", 0.083, 0.6217, 0.4735], ["O", 0.7457, 0.0261, 0.7551], ["Hf", 0.2626, 0.7139, 0.8665], ["Mg", 0.2568, 0.8006, 0.3608], ["O", 0.1491, 0.6629, 0.311], ["O", 0.3036, 0.862, 0.9767], ["O", 0.7309, 0.9162, 0.1292], ["Mg", 0.4847, 0.495, 0.4195], ["O", 0.2843, 0.6008, 0.7224], ["O", 0.9655, 0.0073, 0.5452], ["O", 0.2782, 0.4658, 0.0344], ["O", 0.2027, 0.4037, 0.3107], ["Mg", 0.329, 0.7291, 0.6], ["Hf", 0.7642, 0.5065, 0.8076], ["O", 0.6253, 0.1542, 0.124], ["O", 0.9926, 0.2384, 0.1573], ["O", 0.208, 0.26, 0.6399], ["O", 0.0789, 0.0216, 0.0734], ["O", 0.4294, 0.6464, 0.4823], ["Mg", 0.6439, 0.3055, 0.969], ["O", 0.5926, 0.1673, 0.8718], ["Hf", 0.0531, 0.8642, 0.635], ["Mg", 0.7158, 0.5484, 0.0635], ["O", 0.9699, 0.0205, 0.2998], ["O", 0.9647, 0.136, 0.8044], ["Mg", 0.0705, 0.1439, 0.6606], ["O", 0.0551, 0.5033, 0.1431], ["O", 0.611, 0.299, 0.668], ["O", 0.6766, 0.663, 0.7498], ["Mg", 0.5013, 0.0692, 0.9922], ["Mg", 0.4471, 0.4876, 0.9463], ["O", 0.5164, 0.1095, 0.3627], ["O", 0.8801, 0.801, 0.2654], ["Hf", 0.9709, 0.7414, 0.8993], ["O", 0.326, 0.7234, 0.1756], ["Mg", 0.0867, 0.4647, 0.9714], ["O", 0.726, 0.144, 0.5399], ["O", 0.9479, 0.7497, 0.5096], ["O", 0.1423, 0.4648, 0.5493], ["O", 0.2734, 0.1763, 0.1579], ["O", 0.9103, 0.7736, 0.7288], ["Hf", 0.5401, 0.7781, 0.8013], ["Hf", 0.8918, 0.1593, 0.4398], ["Mg", 0.8953, 0.8906, 0.4132], ["Hf", 0.7899, 0.1947, 0.7234], ["O", 0.5743, 0.836, 0.6331], ["Hf", 0.787, 0.7039, 0.5902], ["O", 0.883, 0.8859, 0.9534], ["Mg", 0.7734, 0.4851, 0.3652], ["O", 0.9234, 0.2543, 0.6011], ["O", 0.1297, 0.2882, 0.9548], ["O", 0.3526, 0.1255, 0.8931], ["Mg", 0.9765, 0.4228, 0.6188], ["Hf", 0.2335, 0.3055, 0.4598], ["O", 0.8386, 0.5292, 0.6367], ["O", 0.2159, 0.9477, 0.2638], ["Mg", 0.6724, 0.9822, 0.6043], ["O", 0.8568, 0.5933, 0.9338], ["O", 0.8518, 0.3142, 0.3378]]}, "structure_after_r2scan": {"lattice_angstrom": [[11.2, -0.14, 0.075], [-0.14, 10.992, -0.01], [0.075, -0.01, 10.972]], "sites_fractional": [["O", 0.2183, 0.9775, 0.6748], ["Mg", 0.2518, 0.9332, 0.8449], ["O", 0.4532, 0.6749, 0.9175], ["O", 0.4112, 0.903, 0.443], ["O", 0.344, 0.3823, 0.8397], ["Mg", 0.3793, 0.9867, 0.5981], ["Mg", 0.036, 0.3869, 0.2797], ["Mg", 0.742, 0.9878, 0.9371], ["Hf", 0.5694, 0.806, 0.476], ["O", 0.6838, 0.3719, 0.1172], ["Hf", 0.2719, 0.5602, 0.2154], ["O", 0.6902, 0.6507, 0.4305], ["O", 0.0951, 0.5698, 0.8832], ["O", 0.5985, 0.6809, 0.1168], ["O", 0.5661, 0.9027, 0.9181], ["O", 0.4114, 0.3587, 0.5107], ["Hf", 0.1672, 0.4186, 0.7597], ["O", 0.1966, 0.7478, 0.538], ["Mg", 0.1888, 0.8541, 0.1322], ["O", 0.2727, 0.1519, 0.3982], ["Hf", 0.7987, 0.2395, 0.1285], ["Hf", 0.3103, 0.2564, 0.9814], ["Hf", 0.0553, 0.1555, 0.9996], ["O", 0.0294, 0.7567, 0.0807], ["O", 0.6024, 0.4816, 0.9186], ["O", 0.4607, 0.9685, 0.1372], ["O", 0.9575, 0.5219, 0.3865], ["Hf", 0.565, 0.2312, 0.4614], ["O", 0.6234, 0.3869, 0.3805], ["O", 0.0632, 0.2424, 0.3951], ["Mg", 0.7154, 0.7412, 0.2404], ["Hf", 0.9156, 0.911, 0.1117], ["O", 0.4433, 0.3385, 0.0674], ["O", 0.6144, 0.8728, 0.3155], ["O", 0.7617, 0.1225, 0.265], ["Mg", 0.3821, 0.0258, 0.3135], ["O", 0.3608, 0.8009, 0.7533], ["Hf", 0.44, 0.2902, 0.7088], ["O", 0.474, 0.1427, 0.6019], ["O", 0.123, 0.8002, 0.8236], ["Hf", 0.136, 0.1021, 0.2823], ["O", 0.8098, 0.5874, 0.1987], ["O", 0.9896, 0.373, 0.7654], ["O", 0.7542, 0.8642, 0.5293], ["Mg", 0.5308, 0.3734, 0.2161], ["Hf", 0.9791, 0.6439, 0.2355], ["Hf", 0.4638, 0.7835, 0.0788], ["Hf", 0.6257, 0.0198, 0.2054], ["O", 0.8809, 0.0888, 0.0305], ["O", 0.7625, 0.3159, 0.857], ["O", 0.4287, 0.5044, 0.2729], ["Mg", 0.0958, 0.6078, 0.4692], ["O", 0.7673, 0.0649, 0.7734], ["Hf", 0.255, 0.6759, 0.887], ["Mg", 0.2756, 0.799, 0.377], ["O", 0.1508, 0.6784, 0.3078], ["O", 0.2933, 0.829, 0.9927], ["O", 0.7325, 0.9096, 0.1156], ["Mg", 0.5072, 0.5138, 0.4353], ["O", 0.2772, 0.5707, 0.7377], ["O", 0.005, 0.9851, 0.5673], ["O", 0.2896, 0.5582, 0.0339], ["O", 0.2046, 0.4327, 0.3362], ["Mg", 0.329, 0.6854, 0.6201], ["Hf", 0.7172, 0.4815, 0.7803], ["O", 0.6441, 0.1315, 0.0462], ["O", 0.9617, 0.297, 0.073], ["O", 0.2273, 0.2623, 0.6573], ["O", 0.081, 0.001, 0.104], ["O", 0.4566, 0.6645, 0.509], ["Mg", 0.6037, 0.2976, 0.962], ["O", 0.4814, 0.2012, 0.8639], ["Hf", 0.0747, 0.8385, 0.6387], ["Mg", 0.7094, 0.5491, 0.0542], ["O", 0.9639, 0.0396, 0.3227], ["O", 0.0259, 0.1249, 0.82], ["Mg", 0.1106, 0.111, 0.6553], ["O", 0.067, 0.5109, 0.1495], ["O", 0.5896, 0.382, 0.6813], ["O", 0.6676, 0.6722, 0.7215], ["Mg", 0.4809, 0.0529, 0.9681], ["Mg", 0.4386, 0.4974, 0.9599], ["O", 0.5168, 0.1496, 0.3105], ["O", 0.889, 0.8096, 0.2682], ["Hf", 0.9603, 0.7085, 0.8928], ["O", 0.3494, 0.7374, 0.2139], ["Mg", 0.022, 0.4431, 0.9883], ["O", 0.7104, 0.1394, 0.4976], ["O", 0.9693, 0.7406, 0.5004], ["O", 0.1293, 0.4579, 0.5724], ["O", 0.1905, 0.2076, 0.1381], ["O", 0.9236, 0.7464, 0.7203], ["Hf", 0.537, 0.7832, 0.7881], ["Hf", 0.8772, 0.1781, 0.4083], ["Mg", 0.9129, 0.895, 0.4278], ["Hf", 0.8765, 0.2109, 0.7654], ["O", 0.5514, 0.9, 0.6408], ["Hf", 0.8071, 0.69, 0.5803], ["O", 0.8722, 0.8564, 0.9426], ["Mg", 0.7778, 0.4836, 0.3471], ["O", 0.9064, 0.2381, 0.5855], ["O", 0.1476, 0.3153, 0.9299], ["O", 0.289, 0.0827, 0.9387], ["Mg", 0.9575, 0.4136, 0.5874], ["Hf", 0.2358, 0.3197, 0.4712], ["O", 0.8196, 0.5109, 0.6204], ["O", 0.222, 0.9446, 0.2852], ["Mg", 0.6978, 0.0089, 0.6248], ["O", 0.84, 0.5675, 0.9161], ["O", 0.8622, 0.3205, 0.297]]}, "run_times": ["r²SCAN and HSE06 on the channel's crystal in our DFT code (8 atoms): 8 s on 16 vCPUs (Intel Xeon).", "melt, quench and vibrations of the glass with PET-MAD, 6 runs (110 atoms): 1,648 to 2,528 s each on 4 vCPUs (AMD EPYC).", "r²SCAN relaxation of the glass in our DFT code, 6 runs (110 atoms): 123 to 495 s each on 16 vCPUs (AMD EPYC, Intel Xeon).", "levels of the glass in our DFT code, once with HSE06 and twice with dielectric-dependent PBE0, 6 runs (110 atoms): 381 to 506 s each on 16 vCPUs (AMD EPYC).", "melt and quench of the insulator on the channel with PET-MAD, 10 runs (285 atoms): 693 to 1,690 s each on 16 vCPUs (AMD EPYC, Intel Xeon).", "r²SCAN relaxation of the stack in our DFT code, 10 runs (381 atoms): 191 to 573 s each on 16 vCPUs (AMD EPYC, Intel Xeon)."]}